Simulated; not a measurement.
{"formula": "Y5Zn2Te2", "space_group": "Cmcm", "property": "relaxed structure and formation energy", "method": {"name": "r²SCAN+rVV10", "program": "dft", "known_error": "On compounds with a large volume per atom in our tests, it missed measured formation enthalpies by 0.06 eV per atom and volumes by 1.7% on average. Its competing phases and elements may have used any of our builds. Put on one zero, their energies agreed within 0.13 meV per atom in nine of ten, but about one magnetic run in fifty ended in another state."}, "notes": ["A learned potential took the relaxation's first steps, and DFT finished it. No distortion of lower symmetry was looked for, except any that an order of spins or orbitals brings, so the crystal may be unstable against one.", "The values with spin–orbit coupling rest on a further run, with no atom moved and the spins started along c. All the others leave it out.", "The hull is built from a list of measured and predicted phases of these elements, in the same method. Most of those were relaxed by a learned potential and then loosely by DFT, which in a few left the potential's cell as it was.", "In our tests the cohesive energies of 22 transition metals missed by 0.4 eV per atom on average, and a compound carries its elements' errors in proportion.", "The states at the Fermi level are averaged over about 0.1 eV.", "A label such as Y1 counts that element's sites, in the structure's order.", "The formation energy is relative to hcp Y (ferromagnetic in r²SCAN+rVV10, unlike the real metal; the moments lower that metal by about 40 meV per Y atom), hcp Zn and trigonal Te.", "r²SCAN+rVV10 can give a metal moments that are too large, or that the real one lacks, and can choose the wrong order."], "caution": "Some of these results are doubtful; see the notes after them.", "structure": {"cell": {"a": 4.017, "b": 15.425, "c": 15.011}, "sites": [["Y", "4c", 0, 0.1044, 0.25], ["Y", "8f", 0, 0.2475, 0.6171], ["Y", "8f", 0, 0.4614, 0.1125], ["Zn", "4c", 0, 0.3069, 0.25], ["Zn", "4c", 0, 0.9115, 0.25], ["Te", "8f", 0, 0.1133, 0.0396]], "relaxed_in": "r²SCAN+rVV10", "before_relaxation": {"source": "a guess, made by putting other elements into another crystal's structure, and relaxing or resizing it with learned potentials", "space_group": "Cmcm", "cell": {"a": 4.092, "b": 15.379, "c": 14.937}, "sites": [["Y", "4c", 0, 0.1038, 0.25], ["Y", "8f", 0, 0.2514, 0.6181], ["Y", "8f", 0, 0.4606, 0.1153], ["Zn", "4c", 0, 0.3061, 0.25], ["Zn", "4c", 0, 0.9077, 0.25], ["Te", "8f", 0, 0.1129, 0.0383]]}}, "values": {"formation_energy_eV_per_atom": -0.896, "energy_above_hull_meV_per_atom": 0, "cohesive_energy_eV_per_atom": 4.24, "band_gap_eV": 0.0, "states_at_fermi_level_per_eV_per_atom": 0.67, "unenhanced_sommerfeld_coefficient_mJ_per_K2_per_mol_of_atoms": 1.59, "density_g_per_cm3": 5.93, "volume_Å3_per_atom": 25.83, "magnetic_order": "ferrimagnetic", "kind_of_order_is_decided_in_this_method": true, "net_moment_μB_per_formula_unit": 0.73, "formation_energy_with_spin_orbit_eV_per_atom": -0.892, "band_gap_with_spin_orbit_eV": 0.0, "states_at_fermi_level_with_spin_orbit_per_eV_per_atom": 0.67, "dimensions_of_bonding": 3, "is_polar": false, "nearest_neighbours_Å": {"Zn–Zn": 2.58, "Y–Zn": 2.95, "Y–Te": 3.13}, "neighbours": {"Y1": "2 Zn at 2.98 and 3.12 Å, 2 Te at 3.16 Å and 8 Y (4 at 3.63 and 4 at 3.64 Å)", "Y2": "3 Zn (2 at 2.95 and 1 at 3.16 Å), 3 Te (1 at 3.13 and 2 at 3.16 Å) and 4 Y (2 at 3.64 and 2 at 3.80 Å)", "Y3": "3 Zn (2 at 2.98 and 1 at 3.15 Å), 4 Te (2 at 3.25 and 2 at 3.27 Å) and 5 Y (1 at 3.58, 2 at 3.63 and 2 at 3.80 Å)", "Zn1": "2 Zn at 2.58 Å (102° apart) and 7 Y (4 at 2.95, 1 at 3.12 and 2 at 3.15 Å)", "Zn2": "2 Zn at 2.58 Å (102° apart) and 7 Y (5 at 2.98 and 2 at 3.16 Å)", "Te": "8 Y at 3.13 to 3.27 Å"}, "lowest_mixture_of_other_formulas": [{"formula": "Y6ZnTe5", "space_group": "C2/m", "share_of_atoms": 0.533, "formation_energy_eV_per_atom": -1.411, "structure_is_from": "Alexandria"}, {"formula": "Y2Zn", "space_group": "Pnma", "share_of_atoms": 0.333, "formation_energy_eV_per_atom": -0.272, "structure_is_from": "OQMD"}, {"formula": "YZn", "space_group": "Pm-3m", "share_of_atoms": 0.133, "formation_energy_eV_per_atom": -0.383, "structure_is_from": "the Materials Project"}], "energy_above_that_mixture_meV_per_atom": -2}, "notes_on_the_results": {"notes": ["Through its 2 Te, Y1 shares corners with 14 Y (Y–Te–Y 69 to 141°). Through its 3 Te, Y2 shares edges with 4 Y, and corners with 13 Y (Y–Te–Y 70 to 153°). Through its 4 Te, Y3 shares a face with 1 Y, edges with 6 Y, and corners with 12 Y (Y–Te–Y 69 to 153°). That count leaves out Zn.", "Learned potentials relaxed some other structures of this formula and put them higher, and DFT didn't calculate them, so one may still be lower. The nearest is in space group Cmce, and is estimated to lie about 10 meV per atom higher.", "The relaxed crystal is itself among the listed phases, one built by analogy with a form of Y₅Fe₂Te₂.", "In its magnetic order, a distortion shifts atoms by up to 0.01 Å, which is averaged out in the structure that is given."]}, "run_times": {"relaxation_and_ground_state": ["The learned potential PET-MAD, first guess at the structure, which DFT may not use (18 atoms): 9 s on 4 vCPUs (AMD EPYC).", "r²SCAN+rVV10 single point (18 atoms, 24 k-points, spin-polarised): 96 s on 4 vCPUs (Intel Xeon).", "r²SCAN+rVV10 single point, 17 runs: from 12 s (18 atoms, 96 k-points, light settings) to 8.0 min (18 atoms, 96 k-points, spin-polarised, light settings) on 16 vCPUs, summing to 38 min.", "r²SCAN+rVV10 relaxation, 5 runs (18 atoms, spin-polarised): from 44 s (80 k-points, 5 steps) to 3.9 min (192 k-points, 4 steps) on 16 vCPUs, summing to 11 min.", "r²SCAN+rVV10 single point with band energies (18 atoms, 192 k-points, bands at 168 k-points, spin-polarised): 76 s on 16 vCPUs (AMD EPYC).", "r²SCAN+rVV10 single point with density of states (18 atoms, 40 k-points, 320-point k-mesh for the density of states, spin-polarised): 28 s on 16 vCPUs (AMD EPYC).", "r²SCAN+rVV10+SOC single point with density of states (18 atoms, 40 k-points, 320-point k-mesh for the density of states): 3.5 min on 16 vCPUs (Intel Xeon).", "Together these used 14 vCPU-hours."]}}